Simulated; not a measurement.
{"formula": "V2CoRh3", "space_group": "Cmmm", "property": "magnetocrystalline anisotropy and orbital moments", "method": {"name": "r²SCAN with spin–orbit coupling, in the projected form, by second variation, summed by tetrahedra", "program": "dft", "known_error": "On 20 ferromagnetic metals in our tests, given their measured structures and orders, it had the measured easy direction for 16 and the anisotropy constant within a factor of two for 10, but another order can reverse its sign. r²SCAN has no unique form for spins that can tilt. On 60 random magnets with small cells, in the DFT code but with smearing, older PAW data and coarser k-meshes, the spin–orbit part in its multicollinear form, which we trust less, differed from the projected form's by a median of 21%, and had the other sign for 6. In the projected form, second variation came within 10% of self-consistent runs for 56 of the 58 of those that had both."}, "notes": ["In the calculated order, spins are opposed in all of the Co–V pairs at 2.64 Å and in none of the V–V pairs at 2.82 Å. The real crystal's pattern can be another.", "The anisotropy is for 0 K, and includes the dipolar energy. We haven't tested the orbital moments against measurements.", "An element's sites are numbered as they come in the structure.", "The remaining notes are on the crystal's structure and ground state.", "r²SCAN puts the magnetic metals Cr, Fe and Co too low in energy beside many of their compounds, so one that has been made can seem unstable, most of all where that element is among its competing phases.", "r²SCAN can give a metal moments that are too large, or that the real one lacks, and can choose the wrong order."], "structure": {"cell": {"a": 3.788, "b": 11.535, "c": 3.595}, "sites": [["V", "4i", 0, 0.3406, 0], ["Co", "2a", 0, 0, 0], ["Rh", "2c", 0.5, 0, 0.5], ["Rh", "4j", 0, 0.1665, 0.5]], "relaxed_in": "r²SCAN", "starting_structure": "a calculated one from the Alexandria database"}, "values": {"anisotropy_constant_MJ_per_m3": 0.22, "anisotropy_energy_meV_per_magnetic_atom": 0.035, "easy_axis": "b", "hard_axis": "c", "direction_is_clear_of_the_k_point_error": true, "orbital_moments_μB": {"spins along b": {"V": -0.015, "Co": 0.075, "Rh1": 0.02, "Rh2": 0.012}, "spins along a": {"V": -0.01, "Co": 0.079, "Rh1": 0.021, "Rh2": 0.01}}}, "ground_state": {"method": "r²SCAN", "program": "dft", "energy_above_hull_meV_per_atom": 17, "magnetic_order": "ferrimagnetic"}, "notes_on_the_results": {"notes": ["Spin–orbit coupling is added to the collinear state by second variation. In r²SCAN the spin moments within atomic spheres are V 1.03, Co −1.75, Rh1 −0.27, Rh2 −0.12 μB. The magnetic atoms are taken to be those of V and Co.", "The easiest direction is b. Spins along a cost 0.0354 meV per magnetic atom more, and along c, the hardest, 0.0987. The barrier between the first two is K = 0.216 MJ/m³, to within about 0.039 from the k-points and how they are summed.", "In meV per magnetic atom, the energy along a less that along b is made of +0.0377 from spin–orbit coupling in second variation with smearing, +0.0055 from removing the smearing and −0.0078 from the dipolar fields between the atoms (without a sample's shape). Half the change in each element's spin–orbit energy is V −0.0029, Co −0.0345, Rh +0.0771. That splits what two elements cause together equally between them, and would add up to the first part if second order were exact.", "Orbital moments are means over a site's atoms, projected on orthogonalised (Löwdin) atomic orbitals, in second variation, and positive where parallel to the atom's spin.", "The dipolar part is summed over the spin density of the run without spin–orbit coupling. It leaves out each atom's field on itself, taking an atom to be all the points that lie nearest to it.", "In its projected form, r²SCAN sees the spin density only along the direction that is being tested, so a tilt of the spins away from that direction has no exchange field.", "The finest k-mesh has 5,280 points. The directions' energies are summed on it by tetrahedra, which have no smearing but converge more slowly with the k-mesh. The density, the spin and orbital moments and the elements' shares have a Gaussian smearing of 0.1 eV. The PAW data and the cutoff, of 561 eV, are the defaults of the DFT code."]}, "run_times": {"this_property": ["r²SCAN single point (6 atoms, 660 k-points, spin-polarised): 36 s on 4 vCPUs (Intel Xeon).", "NumPy and SciPy, dipolar sum over the spin density: 4 s on 4 vCPUs (Intel Xeon).", "r²SCAN single point with force-theorem magnetic anisotropy, continued from the converged state (6 atoms, 660 k-points, 5,280-point k-mesh for the non-self-consistent bands, spin-polarised): 8.2 min on 4 vCPUs (Intel Xeon).", "Together these used 35 vCPU-minutes."]}}